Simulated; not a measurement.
{"formula": "CuCrTiSe4", "space_group": "Imma", "property": "band gap", "method": {"name": "HSE06, without phonons or spin–orbit coupling", "program": "dft", "known_error": "In our tests HSE06 left no gap in two magnets that are measured to have one of about 1 eV or more."}, "notes": ["The calculation keeps the crystal's symmetry, so it could miss a gap that needs orbitals or charges to order, or atoms to pair.", "The remaining notes are on the crystal's structure and ground state.", "r²SCAN can give a metal moments that are too large, or that the real one lacks, and can choose the wrong order."], "caution": "The crystal's structure or ground state is in some doubt; see the notes after the results.", "structure": {"cell": {"a": 7.321, "b": 7.491, "c": 10.461}, "sites": [["Cu", "4e", 0, 0.25, 0.6251], ["Cr", "4a", 0, 0, 0], ["Ti", "4c", 0.25, 0.25, 0.25], ["Se", "8h", 0, 0.0096, 0.2441], ["Se", "8i", 0.2354, 0.25, 0.0057]], "relaxed_in": "r²SCAN", "starting_structure": "a calculated one from the Materials Project"}, "values": {"band_gap_eV": 0.0}, "ground_state": {"method": "r²SCAN", "program": "dft", "energy_above_hull_meV_per_atom": 0, "band_gap_eV": 0.0, "magnetic_order": "antiferromagnetic"}, "notes_on_the_results": {"notes": ["The bands touch, cross or nearly do, so any gap is under 0.05 eV.", "The band edges aren't followed once the gap has closed, so how far the bands overlap or have crossed is unknown.", "The remaining notes are on the crystal's structure and ground state.", "The ground state's bands, in r²SCAN, touch or overlap only slightly, and that functional can close a real gap."]}, "run_times": {"this_property": ["HSE06 single point with band energies, 2 runs (28 atoms, 24 k-points, bands at 8 k-points, spin-polarised): 7.3 to 7.9 h each on 32 vCPUs (AMD EPYC).", "PBEsol+U single point (28 atoms, 4 k-points, spin-polarised): 34 s on 4 vCPUs (AMD EPYC).", "PBEsol+U search for the lowest filling of the orbitals (28 atoms, 4 k-points, spin-polarised, light settings): 8.7 min on 16 vCPUs (AMD EPYC).", "PBEsol+U single point, 5 runs (28 atoms, 4 k-points, spin-polarised): 23 to 38 s each on 4 vCPUs (AMD EPYC), summing to 2.8 min.", "Together these used 488 vCPU-hours."]}}